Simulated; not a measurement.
{"formula": "C14H17FO4", "space_group": "P-1", "property": "electric field gradients and quadrupole couplings", "method": {"name": "r²SCAN+rVV10", "program": "dft", "known_error": "In our tests on 74 crystals, 83 quadrupole couplings of various elements lay typically 10% from the measured ones, and within 25% four times in five, though small ones can be far off."}, "notes": ["The gradients are for atoms at rest. Vzz is the tensor's principal value of largest size. A coupling is the size of eQVzz/h, for the isotope's tabulated quadrupole moment Q (Stone, IAEA, INDC(NDS)-0833, 2021). A site's number counts its element's sites in the structure's order.", "Our tests had no ²H. Where water or a CH₃, NH₃ or NH₄ group turns, a measured coupling is an average, and can be far smaller.", "The remaining notes are on the crystal's structure and ground state.", "In a crystal of molecules, the gap in r²SCAN+rVV10 was typically 35 to 45% narrower than by G₀W₀ in our tests."], "caution": "Some of these results are doubtful; see the notes after them.", "structure": {"cell": {"a": 7.084, "b": 7.798, "c": 11.633, "alpha": 88.36, "beta": 77.19, "gamma": 73.85}, "sites": [["C", "2i", 0.038, 0.2279, 0.2914], ["C", "2i", 0.0387, 0.5884, 0.7127], ["C", "2i", 0.0752, 0.8763, 0.7373], ["C", "2i", 0.1574, 0.1681, 0.9877], ["C", "2i", 0.221, 0.5088, 0.7452], ["C", "2i", 0.2533, 0.8073, 0.7731], ["C", "2i", 0.2732, 0.2601, 0.5355], ["C", "2i", 0.2875, 0.2916, 0.9675], ["C", "2i", 0.302, 0.3088, 0.7456], ["C", "2i", 0.3221, 0.6219, 0.7802], ["C", "2i", 0.3907, 0.7347, 0.4339], ["C", "2i", 0.4132, 0.2199, 0.6216], ["C", "2i", 0.4265, 0.6255, 0.1679], ["C", "2i", 0.4262, 0.2604, 0.8408], ["H", "2i", 0.0466, 0.4972, 0.3091], ["H", "2i", 0.0925, 0.8645, 0.0271], ["H", "2i", 0.1808, 0.166, 0.3143], ["H", "2i", 0.1334, 0.2239, 0.5692], ["H", "2i", 0.1724, 0.2552, 0.7714], ["H", "2i", 0.1948, 0.4302, 0.9797], ["H", "2i", 0.2344, 0.4013, 0.5142], ["H", "2i", 0.2671, 0.8044, 0.3932], ["H", "2i", 0.3069, 0.6682, 0.2467], ["H", "2i", 0.3503, 0.1833, 0.4532], ["H", "2i", 0.3368, 0.8922, 0.7979], ["H", "2i", 0.3452, 0.7744, 0.5274], ["H", "2i", 0.3592, 0.6438, 0.091], ["H", "2i", 0.3838, 0.2647, 0.0313], ["H", "2i", 0.3833, 0.9545, 0.1174], ["H", "2i", 0.4095, 0.5909, 0.4281], ["H", "2i", 0.4495, 0.0761, 0.6354], ["O", "2i", 0.0207, 0.7684, 0.0363], ["O", "2i", 0.2158, 0.0133, 0.0198], ["O", "2i", 0.4617, 0.9207, 0.178], ["O", "2i", 0.4842, 0.5632, 0.8299], ["F", "2i", 0.0043, 0.0561, 0.7332]], "relaxed_in": "r²SCAN+rVV10", "starting_structure": "a measured one from the Crystallography Open Database"}, "values": {"sites": {"C1": {"Vzz_1e21_V_per_m2": 1.81, "asymmetry": 0.27}, "C2": {"Vzz_1e21_V_per_m2": 2.87, "asymmetry": 0.14}, "C3": {"Vzz_1e21_V_per_m2": -4.47, "asymmetry": 0.89}, "C4": {"Vzz_1e21_V_per_m2": 4.09, "asymmetry": 0.84}, "C5": {"Vzz_1e21_V_per_m2": 1.5, "asymmetry": 0.36}, "C6": {"Vzz_1e21_V_per_m2": 1.43, "asymmetry": 0.24}, "C7": {"Vzz_1e21_V_per_m2": 0.5, "asymmetry": 0.08}, "C8": {"Vzz_1e21_V_per_m2": -1.09, "asymmetry": 0.89}, "C9": {"Vzz_1e21_V_per_m2": -0.91, "asymmetry": 0.16}, "C10": {"Vzz_1e21_V_per_m2": -3.44, "asymmetry": 0.21}, "C11": {"Vzz_1e21_V_per_m2": 0.51, "asymmetry": 0.71}, "C12": {"Vzz_1e21_V_per_m2": -0.85, "asymmetry": 0.99}, "C13": {"Vzz_1e21_V_per_m2": 4.38, "asymmetry": 0.24}, "C14": {"Vzz_1e21_V_per_m2": 2.77, "asymmetry": 0.63}, "H1": {"Vzz_1e21_V_per_m2": 2.89, "asymmetry": 0.06, "isotope": "2H", "quadrupole_coupling_size_MHz": 0.2, "highest_NQR_line_MHz": 0.153}, "H2": {"Vzz_1e21_V_per_m2": 2.44, "asymmetry": 0.17, "isotope": "2H", "quadrupole_coupling_size_MHz": 0.169, "highest_NQR_line_MHz": 0.134}, "H3": {"Vzz_1e21_V_per_m2": 2.92, "asymmetry": 0.08, "isotope": "2H", "quadrupole_coupling_size_MHz": 0.202, "highest_NQR_line_MHz": 0.155}, "H4": {"Vzz_1e21_V_per_m2": 2.8, "asymmetry": 0.02, "isotope": "2H", "quadrupole_coupling_size_MHz": 0.193, "highest_NQR_line_MHz": 0.146}, "H5": {"Vzz_1e21_V_per_m2": 2.65, "asymmetry": 0.03, "isotope": "2H", "quadrupole_coupling_size_MHz": 0.183, "highest_NQR_line_MHz": 0.139}, "H6": {"Vzz_1e21_V_per_m2": 2.7, "asymmetry": 0.03, "isotope": "2H", "quadrupole_coupling_size_MHz": 0.186, "highest_NQR_line_MHz": 0.141}, "H7": {"Vzz_1e21_V_per_m2": 2.79, "asymmetry": 0.02, "isotope": "2H", "quadrupole_coupling_size_MHz": 0.193, "highest_NQR_line_MHz": 0.146}, "H8": {"Vzz_1e21_V_per_m2": 2.81, "asymmetry": 0.0, "isotope": "2H", "quadrupole_coupling_size_MHz": 0.194, "highest_NQR_line_MHz": 0.146}, "H9": {"Vzz_1e21_V_per_m2": 2.73, "asymmetry": 0.06, "isotope": "2H", "quadrupole_coupling_size_MHz": 0.188, "highest_NQR_line_MHz": 0.144}, "H10": {"Vzz_1e21_V_per_m2": 2.82, "asymmetry": 0.04, "isotope": "2H", "quadrupole_coupling_size_MHz": 0.195, "highest_NQR_line_MHz": 0.148}, "H11": {"Vzz_1e21_V_per_m2": 2.75, "asymmetry": 0.08, "isotope": "2H", "quadrupole_coupling_size_MHz": 0.19, "highest_NQR_line_MHz": 0.147}, "H12": {"Vzz_1e21_V_per_m2": 2.78, "asymmetry": 0.03, "isotope": "2H", "quadrupole_coupling_size_MHz": 0.192, "highest_NQR_line_MHz": 0.146}, "H13": {"Vzz_1e21_V_per_m2": 2.68, "asymmetry": 0.08, "isotope": "2H", "quadrupole_coupling_size_MHz": 0.185, "highest_NQR_line_MHz": 0.143}, "H14": {"Vzz_1e21_V_per_m2": 2.66, "asymmetry": 0.04, "isotope": "2H", "quadrupole_coupling_size_MHz": 0.184, "highest_NQR_line_MHz": 0.14}, "H15": {"Vzz_1e21_V_per_m2": 3.53, "asymmetry": 0.16, "isotope": "2H", "quadrupole_coupling_size_MHz": 0.244, "highest_NQR_line_MHz": 0.193}, "H16": {"Vzz_1e21_V_per_m2": 2.78, "asymmetry": 0.02, "isotope": "2H", "quadrupole_coupling_size_MHz": 0.192, "highest_NQR_line_MHz": 0.145}, "H17": {"Vzz_1e21_V_per_m2": 2.72, "asymmetry": 0.03, "isotope": "2H", "quadrupole_coupling_size_MHz": 0.188, "highest_NQR_line_MHz": 0.142}, "O1": {"Vzz_1e21_V_per_m2": 12.2, "asymmetry": 0.17, "Vzz_axis": "at 45° to the line to its nearest atom, an H", "isotope": "17O", "quadrupole_coupling_size_MHz": 7.57, "highest_NQR_line_MHz": 2.26}, "O2": {"Vzz_1e21_V_per_m2": -12.5, "asymmetry": 0.49, "Vzz_axis": "at 89° to its shortest bond (to C)", "isotope": "17O", "quadrupole_coupling_size_MHz": 7.76, "highest_NQR_line_MHz": 2.23}, "O3": {"Vzz_1e21_V_per_m2": -16.5, "asymmetry": 0.97, "Vzz_axis": "at 89° to the line to its nearest atom, an H", "isotope": "17O", "quadrupole_coupling_size_MHz": 10.2, "highest_NQR_line_MHz": 2.71}, "O4": {"Vzz_1e21_V_per_m2": 17.3, "asymmetry": 0.71, "Vzz_axis": "at 31° to its shortest bond (to C)", "isotope": "17O", "quadrupole_coupling_size_MHz": 10.7, "highest_NQR_line_MHz": 2.98}, "F": {"Vzz_1e21_V_per_m2": 27.2, "asymmetry": 0.16}}}, "ground_state": {"method": "r²SCAN+rVV10", "program": "dft", "energy_above_hull_meV_per_atom": 171, "magnetic_order": "none"}, "notes_on_the_results": {"notes": ["By Löwdin's projections, O2's p orbital along the axis of Vzz holds 1.80 electrons, and the two across it 1.50 each on average; O3's p orbital along the axis of Vzz holds 1.91 electrons, and the two across it 1.50 each on average; O4's p orbital along the axis of Vzz holds 1.25 electrons, and the two across it 1.73 each on average. These counts move charge from anions to cations, so they compare only between sites with like neighbours, and to about 0.03 electron. In our tests such counts followed large changes of a gradient, but not always those of about 10%.", "Where the asymmetry is near 1, Vzz's sign and axis say little.", "The remaining notes are on the crystal's structure and ground state.", "Its volume ends 7% smaller than in the measured structure from which it began. The calculation leaves out thermal and zero-point expansion."]}, "run_times": {"this_property": ["r²SCAN+rVV10 single point with electric field gradients (72 atoms, 80 k-points): 31 s on 16 vCPUs (AMD EPYC).", "r²SCAN+rVV10 single point (72 atoms, 80 k-points): 55 s on 16 vCPUs (AMD EPYC).", "Together these used 23 vCPU-minutes."]}}